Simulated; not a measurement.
{"formula": "Ba2CaPdO6", "space_group": "Fm-3m", "property": "optical response and colour of a metal", "method": {"name": "r²SCAN", "program": "dft", "known_error": "In our tests on 21 metals, its reflectance near 633 nm missed the measured one by 4 percentage points in the median, but by 19 to 28 in copper, TiN and AuAl₂, and in an earlier test by 38 in VN."}, "notes": ["The spectrum is that of independent particles, without local fields or spin–orbit coupling. The free electrons' damping isn't calculated, but taken as 0.1 eV. The transitions between bands are smeared by 0.1 eV, and their lifetimes, which would smooth peaks and dips, are left out.", "A reflectance is a flat surface's at normal incidence, and the colour is that of its mirror reflection in daylight. They and ε are means over polarisations. The film is free-standing and has that mean ε, and the sunlight is AM1.5G. The sphere is far smaller than the wavelength, and a value for a range is a mean over photon energy. The dip is the lowest clear local minimum from 390 to 750 nm, and its place is only rough.", "These are the figures of the magnetic order that is given, and can change much with that order. The plasma energy and colour can be far off if the moments are false.", "The lowest plasmon is taken as the first energy at which ε₁ rises through zero with an ε₂ under 2, or under 5 if that zero is sharp. The strongest peak of energy loss can lie far higher.", "The remaining notes are on the crystal's structure and ground state.", "Without a U, r²SCAN can turn an insulating oxide or halide with moments into a metal.", "r²SCAN can give a metal moments that are too large, or that the real one lacks, and can choose the wrong order."], "values": {"unscreened_plasma_energy_of_free_electrons_eV": 1.35, "lowest_plasmon_eV": 1.37, "interband_onset_eV": null, "width_of_clear_window_above_plasmon_eV": 0.0, "reflectance_percent": {"450 nm": 15, "550 nm": 12, "633 nm": 5, "650 nm": 4}, "permittivity_at_633_nm": {"ε1": 2.6, "ε2": 0.04}, "dip_in_reflectance": {"wavelength_nm": 680, "reflectance_percent": 2}, "interband_ε2": {"0.5 eV": 8.8, "0.75 eV": 7.8, "1 eV": 6.6, "1.25 eV": 2.6, "1.5 eV": 1.8, "2 eV": 0.0, "3 eV": 0.76, "5 eV": 1.4}, "colour_CIELAB": {"L*": 40, "a*": -10, "b*": -11, "C*": 14}, "sunlight_absorbed_by_an_opaque_piece_percent": 77, "daylight_through_a_10_nm_film_percent": 95, "absorption_of_a_small_sphere_in_water_um2_per_um3": {"400 to 700 nm": 2.2, "700 to 1350 nm": 18}, "mean_interband_ε2_from_800_to_2500_nm": 5.3}, "structure": {"cell": {"a": 8.362}, "sites": [["Ba", "8c", 0.25, 0.25, 0.25], ["Ca", "4a", 0, 0, 0], ["Pd", "4b", 0.5, 0.5, 0.5], ["O", "24e", 0.2674, 0, 0]], "relaxed_in": "r²SCAN", "starting_structure": "a calculated one from the Open Quantum Materials Database"}, "ground_state": {"method": "r²SCAN", "program": "dft", "energy_above_hull_meV_per_atom": 91, "magnetic_order": "ferromagnetic"}, "notes_on_the_results": {"notes": ["With the transitions between bands, the lowest plasmon lies at 1.37 eV, where the mean ε₁ rises through zero and ε₂, with the free electrons' part, is 1.9.", "Up to 8 eV, the mean ε₂ of the transitions between bands has local peaks of 7.0 at 4.1 eV and 8.6 at 5.4 eV. It is already over 1 at 0.3 eV, the lowest energy that is looked at, so no onset is given. But it falls under 1 higher up. Counting only energies below 5 eV, it stays there longest from 1.74 eV, and that stretch ends at 3.06 eV. It is over 1 at the plasmon, so no clear window, in which it would stay under 1, opens there.", "Between 0.5 and 5 eV, a small sphere of it in water absorbs with its most prominent peak at 4.24 eV, where its cross-section for each volume is 50 μm² per μm³ and ε is 0.98 + 4.5i. The sphere's plasmon needs ε₁ near −3.5 and a small ε₂.", "The remaining notes are on the crystal's structure and ground state.", "The crystal's relaxation began in space group P2_1/c with 20 atoms in the primitive cell, and ended within 0.03 Å of the higher symmetry of space group Fm-3m."]}, "run_times": {"this_property": ["r²SCAN single point with independent-particle optics (10 atoms, 576 k-points, 288-point k-mesh for the optics, 109 bands, k·p interpolation between the k-points, spin-polarised): 87 s on 16 vCPUs (Intel Xeon)."]}}